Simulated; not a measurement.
{"formula": "C13H9NOS", "space_group": "P2_1", "property": "spin–orbit splittings at the band edges", "method": {"name": "r²SCAN with spin–orbit coupling", "program": "dft", "known_error": "In our tests on 11 semiconductors with no atom heavier than tellurium, r²SCAN's split-off energies were typically 5% under the measured ones (in Carrier and Wei, arXiv:cond-mat/0403409), while its gaps are usually too narrow, and its spin splittings have had only one test against measurement (Sakano et al., arXiv:1205.3005)."}, "notes": ["The bands, and so the gap, were made self-consistent with spin–orbit coupling, with no atom moved.", "Coordinates of k are in the reciprocal axes of the conventional cell.", "The remaining notes are on the crystal's structure and ground state.", "In a crystal of molecules, the gap in r²SCAN+rVV10 was typically 35 to 45% narrower than by G₀W₀ in our tests."], "structure": {"cell": {"a": 3.817, "b": 12.345, "c": 10.344, "beta": 94.8}, "sites": [["C", "2a", 0.0728, 0, 0.3268], ["C", "2a", 0.0813, 0.2023, 0.2856], ["C", "2a", 0.0732, 0.8086, 0.3718], ["C", "2a", 0.1057, 0.3973, 0.2584], ["C", "2a", 0.0985, 0.8881, 0.8595], ["C", "2a", 0.123, 0.6943, 0.8335], ["C", "2a", 0.1338, 0.2932, 0.7452], ["C", "2a", 0.1311, 0.4754, 0.7885], ["C", "2a", 0.1723, 0.9123, 0.4071], ["C", "2a", 0.1933, 0.3051, 0.329], ["C", "2a", 0.192, 0.109, 0.3674], ["C", "2a", 0.2111, 0.7878, 0.9056], ["C", "2a", 0.2532, 0.1825, 0.7875], ["H", "2a", 0.1354, 0.159, 0.8764], ["H", "2a", 0.1522, 0.7397, 0.4323], ["H", "2a", 0.1713, 0.9595, 0.9166], ["H", "2a", 0.1978, 0.4758, 0.2942], ["H", "2a", 0.1867, 0.1229, 0.7118], ["H", "2a", 0.3278, 0.93, 0.497], ["H", "2a", 0.3524, 0.3082, 0.4204], ["H", "2a", 0.3739, 0.7832, 0.9966], ["H", "2a", 0.5376, 0.1816, 0.8101], ["O", "2a", 0.3844, 0.1211, 0.4683], ["N", "2a", 0.2335, 0.3755, 0.8236], ["S", "2a", 0.2804, 0.5729, 0.9018]], "relaxed_in": "r²SCAN+rVV10", "starting_structure": "a measured one from the Crystallography Open Database"}, "values": {"r²SCAN_gap_without_the_coupling_eV": 2.63, "r²SCAN_gap_with_the_coupling_eV": 2.63, "valence_top_at": "near k = (0.23, 0, 0)", "conduction_bottom_at": "near k = (0.5, 0.33, −0.17)", "valence_spin_splitting_meV": 0, "conduction_spin_splitting_meV": 0}, "ground_state": {"method": "r²SCAN+rVV10", "program": "dft", "energy_above_hull_meV_per_atom": 198, "magnetic_order": "none"}, "notes_on_the_results": {"notes": ["Without the coupling, neither edge is a threefold level that lies clear of the other bands, so no split-off energy is given.", "Spins at the valence edge: the band's two branches lie within 1 meV of each other. The edge is a valley away from the k-points at which time reversal makes them meet, so it has no linear coefficient.", "Spins at the conduction edge: the band's two branches lie within 1 meV of each other. The edge lies 0.132 Å⁻¹ from the zone-boundary point k = (0.5, 0.5, 0), where time reversal makes them meet, and 9.5 meV lower than the band there. That is more than the splitting, so the edge has been moved by something else, and no linear coefficient describes it."]}, "run_times": {"this_property": ["r²SCAN single point (50 atoms, 20 k-points): 26 s on 4 vCPUs (Intel Xeon).", "r²SCAN single point (50 atoms, 80 k-points): 33 s on 16 vCPUs (Intel Xeon).", "r²SCAN single point with band energies, 3 runs (50 atoms, 20 k-points): from 9 s (bands at 11 k-points) to 47 s (bands at 73 k-points) on 16 vCPUs, summing to 74 s.", "r²SCAN+SOC single point with band energies (50 atoms, 20 k-points, with a search for the band edges over many further k-points): 2.2 min on 16 vCPUs (Intel Xeon).", "Together these used 65 vCPU-minutes."]}}